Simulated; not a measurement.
{"material": "In(101) on TiO₂(100) (rutile structure)", "family": "metal films on oxides and halides", "design": {"metal": "In(101)", "substrate": "TiO2(100)"}, "interface": "In(101) on TiO₂(100) (rutile structure)", "metal_structure": "body-centred tetragonal", "model": "A clean film on a clean face, at 0 K. It is strained to a common cell with at least six of its atoms to a layer, and never to a smaller one or a multiple of that, even where the two lattices match, so it usually meets the face at many different sites. The work of adhesion is the work to part them, or twice the metal's surface energy if that is less. The contact angle follows from it by the Young–Dupré equation.", "method": "r²SCAN+rVV10 with PAW, in the DFT code. The film was then moved to a slab of eight layers, relaxed beforehand in the face's smallest cell. The work to part, the DFT structure and the distances are on those eight layers, and the ceramic's surface energy is on four. Each material's crystal, the ceramic's surface energy, the metal's and an insulator's band edges were calculated once beforehand, and aren't among this design's timed runs. The crystals and edges are from the DFT code, and a surface energy whose method isn't given above is from the DFT code.", "check_against_measurements": {"summary": "The work of adhesion was compared with published wetting, mostly read at second hand (Harding 1970, Ogino 1973, Li 1992, Gladkikh 2015, and others). Nearly all is of liquid drops, whose works were divided by 0.78, the median ratio of the liquids' measured tensions to the calculated surface energies. On 46 pairs, changes were 0.73 J/m² off, against 0.84 for predicting none, but changes of substrate alone were no better than predicting none, and Fe, Co and Ni on silica came out about 1 J/m² too low. So the least change is supported only for a change of metal. A single contact angle, fitted to all pairs, does better, at 0.60. Pairs that reacted in the laboratory were left out, though some are allowed here, such as Ti on MgO. The angle was not scored, and the height and the barrier are unchecked. Three pairs that were found later, on Y₂O₃ and BaTiO₃, were missed by 0.4 to 0.6 J/m², and leave those figures nearly as they are. Only 16 of the listed crystals were compared, so the rest are unchecked, as are films of Sb, Bi and compounds.", "properties": {"work of adhesion": {"bar": "missed, with an error in a change of 0.73 J/m² where at most 0.45 was allowed, and 73% of signs right where 80% were needed", "least_change_taken_as_resolved": "0.8 J/m²"}}, "failed": {"a work of adhesion's change between two substrates": "an error in a change of 0.68 J/m², against a bar of 0.45 and 0.60 for predicting no change"}}, "warnings": ["There is no Hubbard U, and no spin unless the metal is a magnet, so electrons that pass to the oxide's cations are poorly described."], "caution": "Some of these results are doubtful; see the notes after them.", "work_of_adhesion_J_per_m2": 0.58, "work_to_part_J_per_m2": 0.58, "work_to_part_before_sides_relax_J_per_m2": null, "work_to_part_by_PET_MAD_J_per_m2": null, "given_back_as_sides_relax_J_per_m2": null, "contact_angle_degrees": 83, "metal_surface_energy_J_per_m2": 0.52, "ceramic_surface_energy_mean_of_both_faces_J_per_m2": 1.16, "first_layer_above_highest_ceramic_atom_angstrom": 2.29, "first_layer_to_nearest_ceramic_atom": {"In–O": {"least_angstrom": 2.29, "mean_angstrom": 2.66, "film_atoms": 11, "film_atoms_near_the_least": 7, "near_means_within_angstrom": 0.35}, "In–Ti": {"least_angstrom": 3.74, "mean_angstrom": 3.95, "film_atoms": 11, "film_atoms_near_the_least": 8, "near_means_within_angstrom": 0.35}}, "in_the_top_angstrom_of_a_cell_of_the_bare_face": "1 O and 1 Ti", "area_angstrom2": 108.2, "film_principal_strains": [0.0325, 0.0032], "angle_as_laid_between_film_shortest_in_plane_bond_and_face_shortest_repeat_degrees": 90.0, "k_mesh": [4, 2, 1], "electron_barrier_with_HSE06_edges_eV": null, "ceramic_HSE06_gap_on_its_mesh_eV": 3.39, "barrier_range_over_the_middle_atoms_eV": null, "barrier_definition": "The bulk's HSE06 conduction edge, lined up on the electrostatic potential at the slab's middle atoms, less the slab's r²SCAN+rVV10 Fermi level. The range is the span of those atoms' line-ups. That span is between single sites of a thin, relaxed slab, and isn't the mean's error. In 173 test designs the innermost atoms alone moved the mean by at most about 0.25 eV.", "bulk_HSE06_and_r2SCAN_edges_seconds_on_16_CPUs": 7, "structure_relaxed_by_PET_MAD": {"cell_angstrom": [[0.0, -5.904, 0.0], [18.333, -2.952, 0.0], [0.0, 0.0, 30.475]], "elements": ["O", "O", "O", "O", "O", "O", "O", "O", "Ti", "Ti", "Ti", "Ti", "Ti", "Ti", "Ti", "Ti", "O", "O", "O", "O", "O", "O", "O", "O", "O", "O", "O", "O", "O", "O", "O", "O", "Ti", "Ti", "Ti", "Ti", "Ti", "Ti", "Ti", "Ti", "O", "O", "O", "O", "O", "O", "O", "O", "O", "O", "O", "O", "O", "O", "O", "O", "Ti", "Ti", "Ti", "Ti", "Ti", "Ti", "Ti", "Ti", "O", "O", "O", "O", "O", "O", "O", "O", "O", "O", "O", "O", "O", "O", "O", "O", "Ti", "Ti", "Ti", "Ti", "Ti", "Ti", "Ti", "Ti", "O", "O", "O", "O", "O", "O", "O", "O", "In", "In", "In", "In", "In", "In", "In", "In", "In", "In", "In", "In", "In", "In", "In", "In", "In", "In", "In", "In", "In", "In", "In", "In", "In", "In", "In", "In", "In", "In", "In", "In", "In", "In", "In", "In", "In", "In", "In", "In", "In", "In", "In", "In"], "positions_angstrom": [[10.782, -5.904, 5.5], [6.199, -5.904, 5.5], [1.616, -5.904, 5.5], [10.782, -2.952, 5.5], [6.199, -2.952, 5.5], [1.616, -2.952, 5.5], [15.366, -5.904, 5.5], [15.366, -2.952, 5.5], [11.28, -4.427, 6.474], [6.697, -4.427, 6.474], [2.113, -4.427, 6.474], [11.28, -7.379, 6.474], [6.697, -1.476, 6.474], [2.113, -1.476, 6.474], [15.863, -4.427, 6.474], [15.863, -7.379, 6.474], [12.469, -5.904, 7.274], [7.886, -5.904, 7.274], [3.302, -5.904, 7.274], [12.469, -2.952, 7.274], [7.886, -2.952, 7.274], [3.302, -2.952, 7.274], [17.053, -5.904, 7.274], [17.053, -2.952, 7.274], [10.09, -4.428, 7.854], [5.506, -4.428, 7.854], [0.923, -4.428, 7.854], [10.09, -7.38, 7.854], [5.506, -1.476, 7.854], [0.923, -1.476, 7.854], [14.673, -4.428, 7.854], [14.673, -7.38, 7.854], [13.616, -5.903, 8.718], [9.032, -5.903, 8.718], [4.449, -5.903, 8.718], [13.616, -2.951, 8.718], [9.032, -2.951, 8.718], [4.449, -2.951, 8.718], [18.199, -5.903, 8.718], [18.199, -2.951, 8.718], [12.853, -4.428, 9.639], [8.27, -4.428, 9.639], [3.686, -4.428, 9.639], [12.853, -7.38, 9.639], [8.27, -1.476, 9.639], [3.686, -1.476, 9.639], [17.436, -4.428, 9.639], [17.436, -7.38, 9.639], [10.567, -5.907, 10.218], [5.981, -5.906, 10.213], [1.399, -5.901, 10.209], [10.567, -2.951, 10.218], [5.981, -2.952, 10.213], [1.399, -2.957, 10.209], [15.152, -5.902, 10.218], [15.152, -2.956, 10.218], [11.378, -4.425, 11.057], [6.793, -4.425, 11.04], [2.212, -4.424, 11.049], [11.38, -7.377, 11.051], [6.786, -1.473, 11.063], [2.215, -1.473, 11.04], [15.968, -4.425, 11.052], [15.966, -7.377, 11.053], [12.443, -5.911, 11.978], [7.861, -5.897, 11.966], [3.276, -5.906, 11.963], [12.443, -2.946, 11.977], [7.861, -2.958, 11.968], [3.276, -2.95, 11.962], [17.027, -5.899, 11.98], [17.028, -2.958, 11.98], [10.239, -4.429, 12.567], [5.658, -4.43, 12.568], [1.079, -4.429, 12.581], [10.238, -7.381, 12.59], [5.662, -1.477, 12.575], [1.076, -1.478, 12.55], [14.824, -4.43, 12.589], [14.824, -7.382, 12.558], [13.67, -5.905, 13.293], [9.075, -5.91, 13.29], [4.486, -5.888, 13.296], [13.669, -2.957, 13.292], [9.075, -2.947, 13.29], [4.486, -2.971, 13.296], [18.257, -5.9, 13.296], [18.258, -2.96, 13.296], [13.128, -4.429, 14.375], [8.622, -4.427, 14.407], [3.975, -4.428, 14.345], [13.238, -7.382, 14.417], [8.524, -1.474, 14.364], [4.012, -1.476, 14.395], [17.827, -4.428, 14.406], [17.743, -7.38, 14.386], [22.16, -10.362, 16.727], [20.534, -7.433, 17.02], [18.728, -10.352, 16.846], [25.717, -10.346, 16.548], [23.908, -7.376, 17.128], [28.911, -10.388, 17.213], [27.203, -7.392, 16.783], [32.12, -10.371, 16.776], [30.576, -13.321, 16.61], [17.154, -7.425, 16.679], [33.794, -13.386, 17.183], [20.39, -9.427, 19.686], [18.683, -6.453, 19.627], [17.098, -9.383, 19.686], [23.705, -9.452, 19.612], [22.032, -12.347, 19.692], [26.976, -9.388, 19.639], [25.425, -12.296, 19.703], [30.437, -9.345, 19.711], [28.724, -12.41, 19.691], [33.726, -9.47, 19.704], [32.008, -12.337, 19.653], [20.391, -11.285, 22.276], [18.725, -8.333, 22.276], [17.058, -11.285, 22.276], [23.725, -11.285, 22.276], [22.058, -8.333, 22.276], [27.058, -11.285, 22.276], [25.391, -8.333, 22.276], [30.391, -11.285, 22.276], [28.725, -8.333, 22.276], [33.725, -11.285, 22.276], [32.058, -14.237, 22.276], [22.058, -10.11, 24.975], [20.392, -7.158, 24.975], [18.725, -10.11, 24.975], [25.392, -10.11, 24.975], [23.725, -7.158, 24.975], [28.725, -10.11, 24.975], [27.058, -13.062, 24.975], [32.058, -10.11, 24.975], [30.392, -13.062, 24.975], [17.058, -7.158, 24.975], [33.725, -13.062, 24.975]]}, "structure_relaxed_by_DFT": {"cell_angstrom": [[0.0, -5.904, 0.0], [18.333, -2.952, 0.0], [0.0, 0.0, 39.52]], "elements": ["O", "O", "O", "O", "O", "O", "O", "O", "Ti", "Ti", "Ti", "Ti", "Ti", "Ti", "Ti", "Ti", "O", "O", "O", "O", "O", "O", "O", "O", "O", "O", "O", "O", "O", "O", "O", "O", "Ti", "Ti", "Ti", "Ti", "Ti", "Ti", "Ti", "Ti", "O", "O", "O", "O", "O", "O", "O", "O", "O", "O", "O", "O", "O", "O", "O", "O", "Ti", "Ti", "Ti", "Ti", "Ti", "Ti", "Ti", "Ti", "O", "O", "O", "O", "O", "O", "O", "O", "O", "O", "O", "O", "O", "O", "O", "O", "Ti", "Ti", "Ti", "Ti", "Ti", "Ti", "Ti", "Ti", "O", "O", "O", "O", "O", "O", "O", "O", "O", "O", "O", "O", "O", "O", "O", "O", "Ti", "Ti", "Ti", "Ti", "Ti", "Ti", "Ti", "Ti", "O", "O", "O", "O", "O", "O", "O", "O", "O", "O", "O", "O", "O", "O", "O", "O", "Ti", "Ti", "Ti", "Ti", "Ti", "Ti", "Ti", "Ti", "O", "O", "O", "O", "O", "O", "O", "O", "O", "O", "O", "O", "O", "O", "O", "O", "Ti", "Ti", "Ti", "Ti", "Ti", "Ti", "Ti", "Ti", "O", "O", "O", "O", "O", "O", "O", "O", "O", "O", "O", "O", "O", "O", "O", "O", "Ti", "Ti", "Ti", "Ti", "Ti", "Ti", "Ti", "Ti", "O", "O", "O", "O", "O", "O", "O", "O", "In", "In", "In", "In", "In", "In", "In", "In", "In", "In", "In", "In", "In", "In", "In", "In", "In", "In", "In", "In", "In", "In", "In", "In", "In", "In", "In", "In", "In", "In", "In", "In", "In", "In", "In", "In", "In", "In", "In", "In", "In", "In", "In", "In"], "positions_angstrom": [[10.843, -5.934, 5.569], [6.258, -5.934, 5.572], [1.675, -5.935, 5.573], [10.843, -2.983, 5.569], [6.258, -2.983, 5.572], [1.675, -2.983, 5.573], [-2.905, -2.983, 5.57], [-2.905, -0.031, 5.57], [11.345, -4.459, 6.545], [6.759, -4.459, 6.548], [2.176, -4.459, 6.549], [11.345, -1.507, 6.545], [6.76, -1.507, 6.548], [2.176, -1.507, 6.55], [-2.404, -1.507, 6.546], [-2.404, 1.445, 6.546], [12.539, -5.934, 7.327], [7.954, -5.934, 7.33], [3.37, -5.934, 7.332], [12.539, -2.983, 7.328], [7.954, -2.982, 7.329], [3.37, -2.983, 7.332], [-1.212, -2.983, 7.33], [-1.212, -0.031, 7.33], [10.099, -4.454, 17.148], [5.514, -4.454, 17.135], [0.921, -4.455, 17.135], [10.096, -1.502, 17.145], [5.513, -1.503, 17.133], [0.925, -1.502, 17.141], [-3.659, -1.503, 17.148], [-3.656, 1.449, 17.153], [13.717, -5.928, 17.96], [9.132, -5.934, 17.957], [4.559, -5.932, 17.941], [13.719, -2.982, 17.958], [9.133, -2.975, 17.956], [4.556, -2.977, 17.944], [-0.028, -2.982, 17.95], [-0.032, -0.024, 17.953], [12.867, -4.454, 18.93], [8.285, -4.454, 18.918], [3.709, -4.454, 18.917], [12.867, -1.502, 18.934], [8.287, -1.502, 18.921], [3.707, -1.502, 18.907], [-0.878, -1.502, 18.931], [-0.879, 1.45, 18.925], [10.573, -5.932, 19.475], [5.992, -5.93, 19.458], [1.414, -5.921, 19.451], [10.573, -2.973, 19.475], [5.992, -2.974, 19.457], [1.414, -2.984, 19.452], [-3.171, -2.971, 19.472], [-3.171, -0.031, 19.473], [11.439, -4.452, 20.275], [6.863, -4.453, 20.253], [2.296, -4.453, 20.249], [11.455, -1.501, 20.268], [6.852, -1.5, 20.277], [2.285, -1.501, 20.247], [-2.286, -1.501, 20.265], [-2.303, 1.451, 20.269], [12.46, -5.933, 21.234], [7.881, -5.921, 21.214], [3.298, -5.931, 21.208], [12.46, -2.971, 21.234], [7.881, -2.982, 21.213], [3.298, -2.973, 21.209], [-1.286, -2.972, 21.237], [-1.286, -0.029, 21.237], [10.255, -4.45, 21.798], [5.685, -4.45, 21.799], [1.11, -4.451, 21.818], [10.264, -1.498, 21.843], [5.687, -1.499, 21.807], [1.095, -1.499, 21.762], [-3.48, -1.5, 21.841], [-3.494, 1.452, 21.783], [13.723, -5.922, 22.514], [9.122, -5.932, 22.514], [4.54, -5.911, 22.512], [13.721, -2.979, 22.517], [9.123, -2.966, 22.511], [4.541, -2.988, 22.512], [-0.014, -2.976, 22.511], [-0.012, -0.022, 22.508], [13.136, -4.45, 23.598], [8.651, -4.448, 23.636], [4.016, -4.449, 23.579], [13.289, -1.498, 23.656], [8.525, -1.497, 23.582], [4.031, -1.496, 23.612], [-0.423, -1.498, 23.655], [-0.57, 1.454, 23.605], [10.089, -4.457, 12.526], [5.502, -4.457, 12.524], [0.916, -4.457, 12.527], [10.09, -1.505, 12.526], [5.502, -1.505, 12.524], [0.915, -1.505, 12.526], [-3.665, -1.505, 12.529], [-3.665, 1.447, 12.529], [13.715, -5.932, 13.386], [9.141, -5.933, 13.379], [4.552, -5.934, 13.383], [13.716, -2.983, 13.386], [9.139, -2.982, 13.382], [4.555, -2.981, 13.38], [-0.036, -2.982, 13.385], [-0.034, -0.029, 13.383], [12.843, -4.456, 14.309], [8.264, -4.457, 14.305], [3.677, -4.456, 14.306], [12.842, -1.505, 14.308], [8.264, -1.504, 14.305], [3.679, -1.505, 14.307], [-0.91, -1.505, 14.309], [-0.909, 1.447, 14.311], [10.553, -5.931, 14.835], [5.972, -5.931, 14.828], [1.384, -5.933, 14.83], [10.553, -2.98, 14.835], [5.973, -2.98, 14.828], [1.384, -2.979, 14.83], [-3.202, -2.981, 14.837], [-3.202, -0.027, 14.837], [11.438, -4.456, 15.685], [6.867, -4.456, 15.676], [2.278, -4.456, 15.67], [11.446, -1.504, 15.682], [6.865, -1.504, 15.668], [2.276, -1.504, 15.677], [-2.307, -1.504, 15.678], [-2.311, 1.448, 15.682], [12.379, -5.933, 16.616], [7.798, -5.931, 16.608], [3.21, -5.929, 16.608], [12.379, -2.978, 16.616], [7.798, -2.979, 16.608], [3.209, -2.981, 16.608], [-1.376, -2.978, 16.615], [-1.377, -0.029, 16.615], [10.151, -4.458, 7.929], [5.566, -4.458, 7.932], [0.983, -4.458, 7.933], [10.151, -1.507, 7.929], [5.566, -1.506, 7.932], [0.983, -1.506, 7.933], [-3.599, -1.507, 7.93], [-3.599, 1.445, 7.93], [13.686, -5.934, 8.784], [9.101, -5.934, 8.786], [4.518, -5.935, 8.788], [13.685, -2.982, 8.785], [9.103, -2.983, 8.784], [4.517, -2.982, 8.789], [-0.067, -2.983, 8.789], [-0.067, -0.03, 8.789], [12.857, -4.458, 9.676], [8.275, -4.458, 9.677], [3.69, -4.458, 9.681], [12.857, -1.506, 9.676], [8.275, -1.507, 9.678], [3.69, -1.506, 9.68], [-0.895, -1.506, 9.68], [-0.895, 1.445, 9.679], [10.574, -5.934, 10.225], [5.992, -5.934, 10.226], [1.405, -5.934, 10.227], [10.574, -2.982, 10.225], [5.992, -2.982, 10.226], [1.406, -2.982, 10.227], [-3.179, -2.982, 10.227], [-3.179, -0.03, 10.227], [11.421, -4.458, 11.107], [6.835, -4.458, 11.11], [2.252, -4.458, 11.113], [11.421, -1.506, 11.109], [6.838, -1.506, 11.11], [2.248, -1.506, 11.112], [-2.334, -1.506, 11.113], [-2.338, 1.446, 11.114], [12.385, -5.933, 11.997], [7.803, -5.933, 11.998], [3.215, -5.934, 12.0], [12.385, -2.982, 11.997], [7.802, -2.982, 11.998], [3.215, -2.981, 12.0], [-1.369, -2.982, 11.999], [-1.369, -0.03, 11.999], [22.086, -10.349, 25.884], [20.501, -7.413, 26.01], [18.723, -10.352, 25.944], [25.629, -10.366, 25.682], [23.859, -7.406, 26.084], [28.893, -10.388, 26.182], [27.175, -7.395, 25.95], [32.13, -10.364, 25.957], [30.516, -13.331, 25.747], [17.101, -7.418, 25.824], [33.787, -13.341, 26.164], [20.407, -9.383, 28.744], [18.724, -6.435, 28.681], [17.095, -9.357, 28.735], [23.739, -9.414, 28.685], [22.066, -12.318, 28.709], [27.013, -9.387, 28.682], [25.426, -12.301, 28.729], [30.435, -9.341, 28.751], [28.752, -12.379, 28.758], [33.757, -9.417, 28.77], [32.028, -12.333, 28.703], [20.411, -11.336, 31.317], [18.744, -8.384, 31.317], [17.077, -11.336, 31.317], [23.744, -11.336, 31.317], [22.077, -8.384, 31.317], [27.077, -11.336, 31.317], [25.411, -8.384, 31.317], [30.411, -11.336, 31.317], [28.744, -8.384, 31.317], [33.744, -11.336, 31.317], [32.077, -14.288, 31.317], [22.077, -10.161, 34.016], [20.411, -7.209, 34.016], [18.744, -10.161, 34.016], [25.411, -10.161, 34.016], [23.744, -7.209, 34.016], [28.744, -10.161, 34.016], [27.077, -13.113, 34.016], [32.077, -10.161, 34.016], [30.411, -13.113, 34.016], [17.077, -7.209, 34.016], [33.744, -13.113, 34.016]]}, "notes_on_the_results": {"warnings": ["The energies of rutile's (100) slabs converge slowly with their thickness, and no thicker one was tried under this film."], "why_null": "work_to_part_before_sides_relax_J_per_m2, work_to_part_by_PET_MAD_J_per_m2 and given_back_as_sides_relax_J_per_m2 weren't calculated for the slabs that give the work to part. Values of electron_barrier_with_HSE06_edges_eV and barrier_range_over_the_middle_atoms_eV that aren't known to be sound are left out."}, "run_times": ["search of a film's placings with PET-MAD (140 atoms): 54 s on 16 vCPUs (Intel Xeon).", "r²SCAN+rVV10 relaxation of a slab, 5 runs (44 to 140 atoms): 38 to 504 s each on 16 vCPUs (AMD EPYC).", "r²SCAN+rVV10 relaxation of a joined cell (236 atoms): 1,060 s on 32 vCPUs (Intel Xeon).", "r²SCAN+rVV10 relaxation of a bare slab, 2 runs (192 atoms): 91 to 334 s each on 32 vCPUs (AMD EPYC).", "r²SCAN+rVV10 relaxation of a bare film in the DFT code, 2 runs (44 atoms): 111 to 232 s each on 16 vCPUs (Intel Xeon)."]}